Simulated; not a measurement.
{"property": "core-level binding energies and their shifts (XPS)", "surface": "bare monoclinic HfO₂(-111)", "species": "aniline (aniline), adsorbed whole. Its N is bonded to 1 Hf of the surface. It donates 1 hydrogen bond.", "structure_from": "r²SCAN+rVV10 in our DFT code relaxed it, after a search with a learned potential. It's the lowest structure found in which the adsorbate stays whole, and its reactions, which may lead lower, weren't searched for. In that functional it lies at -1.79 eV from the clean slab and the free adsorbate.", "series": ["Core levels after adsorption of ammonia and the primary amines, RNH2, on bare monoclinic HfO₂(-111), changing the group R", "Core levels after adsorption of aniline on bare oxides, changing the oxide", "Core levels after adsorption of aniline on bare HfO₂, changing its form and face", "Core levels after adsorption of aniline on monoclinic HfO₂(-111), changing how the surface is ended"], "slab": "The slab was cut from the bulk crystal, with 3 trilayers, of which the lowest is held. Its back is bare and relaxed. Here its cell has 72 O, 36 Hf, N, 6 C and 7 H in all, on 1.31 nm², which makes 0.76 of the added species per nm².", "definition": "A binding energy is the energy that takes one electron out of that atom's core shell, with the other electrons relaxed and the nuclei held, as in the main line of an X-ray photoelectron spectrum (XPS). It counts from the clean face's vacuum level, with the substrate's own lines held where they are on the clean face, as spectra are aligned in practice. A measured spectrum counts from the sample's Fermi level, and so lies several eV lower, so it's the distances between the lines here, the substrate's included, that compare with one. A shift is this line less the other, so that a positive one is a higher binding energy. Its initial-state part is the change in the depth of the shell's Kohn–Sham level without a hole, and its final-state part is the rest, which is negative where the hole is better screened. Satellites, multiplets and vibrations are left out.", "method": "Plane-wave PAW DFT in VASP 6.6.1, in r²SCAN, HSE06 and PBEsol, all on that one structure, with a cutoff of 450 eV, real-space projectors, Gaussian smearing of 0.05 eV, the Γ point, and the Coulomb kernel cut off across the vacuum. The PAW files are O, Hf_sv_GW, N_GW, C and H. Each energy is the difference of two self-consistent total energies, with and without the hole (ΔSCF). The hole is spherical and has no spin, and the rest of the core is frozen. The runs have no spin. The electron leaves the slab. Our own classical correction turns the thin slab, with a hole in every cell, into a thick solid with one hole. It treats the hole as a charge in a layered dielectric (after Komsa and Pasquarello, Phys. Rev. Lett. 110, 095505, 2013), whose permittivity is the slab's own answer to a field in r²SCAN. With a hole the bands' fillings are held, with few or no empty bands, so VASP's warnings of too few bands and of their order are expected. The energy is minimised until a step gains under 3 meV, or for at most 16 steps (twice, if those still gain over 30), in PBEsol from the ground state's orbitals, and then in each other functional from the last one's. That aims at the state which grows out of the ground state, though where the hole pulls an empty level down, electrons can drift into it. Charges are Bader's, from critic2, and count the hole's own. They're only a rough guide to a shift, since a hole makes its atom's basin swell, and the border between two atoms of one element moves easily. So a species' gain of Bader electrons overstates what the hole draws from the slab, most of all where its atom is bonded to the surface. A bond here is a distance within about 0.4 Å of the sum of two covalent radii.", "scale": "The calculation gives only differences, so each functional is made to match one measured line of each element, which no shift depends on: N 1s at 405.52 eV in NH3 gas (as given by Jana and Herbert, 2023); C 1s at 290.84 eV in CH4 gas (as given by Wang and Chong, 2025); Hf 4f7/2 at 14.2 eV from the Fermi level in hafnium (as given by the X-Ray Data Booklet), with HSE06 made to match r²SCAN on HfCl4 gas instead; O 1s at 539.9 eV in H2O gas (as given by Ozaki et al., 2016). ", "known_errors": "Our lab check was on OH, water and small molecules on oxides, half of them on TiO₂. r²SCAN missed 14 measured shifts between two lines of one element in one sample by 0.30 eV on average, or 11% of their mean size (HSE06 by 0.31 eV and PBEsol by 0.29 eV), and by 1.1 at most, and had the right sign in 14 of the 14 of 0.2 eV or more. It missed 4 distances between lines of unlike elements by 0.34 eV on average, or 0.16% (HSE06 by 0.26 eV and PBEsol by 0.53 eV), and by 0.5 at most. That met our own marks. It had no case like this one, with such a species on this sort of substrate, so these values' errors may be larger. A transition metal's own line in a compound is less sure: r²SCAN missed 6 measured shifts of Ti, Cr, Fe and Co between gases by 0.45 eV on average, or 18% (HSE06 by 0.30 eV). The scale of Hf is set in a metallic crystal, and carries over to other materials less well. On such scales r²SCAN's binding energies of gases were off from measurements by -0.1 to +0.1 eV for Sn, -1.2 to -0.3 eV for Ti, -1.1 to -0.3 eV for Cr, +0.3 to +0.4 eV for Fe and +0.2 to +0.9 eV for Co (at most 0.3%), and no other element was tested. A distance between such a line and another element's has that error too, and shifts between like compounds should be surer. On the molecules by which we chose the PAW files, r²SCAN's shifts differed on average from those of all-electron PySCF, whose whole core relaxes, by 0.04 eV for N (1%; 8 molecules; 0.02 eV in the final-state part alone), 0.05 eV for C (1%; 10 molecules; 0.03 eV in the final-state part alone), 0.04 eV for Hf (2%; 3 molecules; 0.25 eV in the final-state part alone) and 0.03 eV for O (2%; 8 molecules; 0.05 eV in the final-state part alone). In tests on a few insulators and semiconductors, a line moved by 0.03 eV on average and 0.16 at most with the holes twice as far apart, at the same coverage (21 holes, in PBEsol); by 0.03 eV on average and 0.10 at most with a thicker slab (9 holes, in PBEsol); by 0.01 eV on average and 0.08 at most with a finer k-mesh (15 holes, in PBEsol); by 0.03 eV on average and 0.13 at most with a cutoff of 600 eV and exact projectors (9 holes, in r²SCAN). Between our thin slabs of one compound, the distance of the substrate's own lines from each other varies by up to about 0.4 eV (0.7 in SrTiO₃). No shift of a surface species from a free molecule was checked against measurements, and such a one also has the error of the face's vacuum level. The lines are for this coverage, and include the field of the species in the other cells. In three PBEsol tests outside metals, a quarter of the coverage moved a line by 0.14 to 0.37 eV, or 14 to 27% of the species' change to the vacuum level. A line also depends on its structure: bonds 0.02 Å shorter moved one molecule's Hf 4f by 0.22 eV.", "substrate": {"about": "Its own lines are of a hole on one atom near the clean slab's middle, which is only 4 Å under its outermost atoms, moved by their initial-state shifts to the mean of that element's atoms there.", "binding_energy_eV": {"Hf 4f7/2": {"r²SCAN": 21.57, "HSE06": 21.54, "PBEsol": 21.24}, "O 1s": {"r²SCAN": 535.48, "HSE06": 535.48, "PBEsol": 535.65}}, "standard_deviation_of_those_atoms'_levels_in_r²SCAN_eV": {"Hf": 0.1, "O": 0.33}, "electronic_permittivity_in_the_slab's_middle_in_r²SCAN": 4.5, "change_of_the_vacuum_level_from_the_clean_face's_in_r²SCAN_eV": -0.69}, "lines": [{"line": "N 1s", "atom": "N1", "which_is": "N in aniline, bonded to 2 H and C, and to Hf of the surface", "atoms_like_it_with_itself": 1, "bond_lengths_ang": {"H": [1.02, 1.03], "C": [1.44], "surface Hf": [2.44]}, "hydrogen_bonds": ["donated to O, 2.16 Å from the H"], "height_over_the_clean_face's_outermost_heavy_atom_ang": 1.1, "binding_energy_eV": {"r²SCAN": 405.42, "HSE06": 405.47, "PBEsol": 405.4}, "shifts": [{"from": "free aniline's N bonded to 2 H and C", "eV": {"r²SCAN": 0.14, "HSE06": 0.19, "PBEsol": 0.09}, "initial-state_part_in_r²SCAN_eV": 1.52, "final-state_part_in_r²SCAN_eV": -1.38}], "in_r²SCAN": {"bader_charge_without_and_with_the_hole_e": [-1.29, -1.28], "species'_gain_of_bader_electrons_with_the_hole": 0.17, "correction_for_the_hole's_images_already_included_eV": 2.55}}, {"line": "C 1s", "atom": "C2", "which_is": "C in aniline, bonded to 2 C and N", "atoms_like_it_with_itself": 1, "bond_lengths_ang": {"C": [1.4, 1.4], "N": [1.44]}, "height_over_the_clean_face's_outermost_heavy_atom_ang": 1.6, "binding_energy_eV": {"r²SCAN": 291.3, "HSE06": 291.37, "PBEsol": 291.31}, "shifts": [{"from": "free aniline's C bonded to N and 2 C", "eV": {"r²SCAN": -0.04, "HSE06": -0.04, "PBEsol": -0.09}, "initial-state_part_in_r²SCAN_eV": 1.26, "final-state_part_in_r²SCAN_eV": -1.3}], "in_r²SCAN": {"bader_charge_without_and_with_the_hole_e": [0.23, -0.89], "species'_gain_of_bader_electrons_with_the_hole": 0.15, "correction_for_the_hole's_images_already_included_eV": 2.64}}, {"line": "C 1s", "atom": "C3", "which_is": "C in aniline, bonded to H and 2 C", "atoms_like_it_with_itself": 5, "bond_lengths_ang": {"H": [1.08], "C": [1.39, 1.4]}, "height_over_the_clean_face's_outermost_heavy_atom_ang": 1.7, "binding_energy_eV": {"r²SCAN": 289.99, "HSE06": 290.06, "PBEsol": 290.02}, "shifts": [{"from": "free aniline's C bonded to H and 2 C (the one at 289.86 eV in r²SCAN, 1.39 and 1.40 Å from its heavy neighbours)", "eV": {"r²SCAN": 0.13, "HSE06": 0.15, "PBEsol": 0.07}, "initial-state_part_in_r²SCAN_eV": 1.27, "final-state_part_in_r²SCAN_eV": -1.14}], "in_r²SCAN": {"bader_charge_without_and_with_the_hole_e": [-0.03, -1.27], "species'_gain_of_bader_electrons_with_the_hole": 0.14, "range_of_the_like_atoms'_initial-state_shifts_from_this_one_eV": [-0.07, 0.06], "correction_for_the_hole's_images_already_included_eV": 2.66}}, {"line": "Hf 4f7/2", "atom": "Hf4", "which_is": "surface Hf bonded to 6 O, and to N of the species", "atoms_like_it_with_itself": 1, "bond_lengths_ang": {"O": [2.07, 2.09, 2.1, 2.13, 2.23, 2.29], "species N": [2.44]}, "height_over_the_clean_face's_outermost_heavy_atom_ang": -1.1, "binding_energy_eV": {"r²SCAN": 21.73, "HSE06": 21.72, "PBEsol": 21.38}, "shifts": [{"from": "the substrate's own line", "eV": {"r²SCAN": 0.16, "HSE06": 0.18, "PBEsol": 0.14}, "initial-state_part_in_r²SCAN_eV": 0.14, "final-state_part_in_r²SCAN_eV": 0.02}], "in_r²SCAN": {"bader_charge_without_and_with_the_hole_e": [2.64, 2.75], "correction_for_the_hole's_images_already_included_eV": 2.25}}], "agreement_of_the_functionals": {"shifts_whose_sign_they_agree_on": 1, "shifts_whose_sign_they_disagree_on": 0, "other_shifts_within_0.1_eV_of_zero_in_one_or_more": 3, "their_mean_span": "0.07 eV, or 57% of the shifts' mean size"}, "clean_face's_top_atoms'_binding_energies_in_r²SCAN_eV": ["Hf bonded to 6 O, 1.4 Å deep: 21.67", "Hf bonded to 7 O, 1.4 Å deep: 21.33"], "structure": {"about": "In Å, with z along the outward normal. The atoms with lines are numbered, and the rest of the species and the slab's nearest atoms follow.", "cell_ang": [[11.87, 0.0, 0.0], [-4.945, 11.033, 0.0], [0.0, 0.0, 22.0]], "atoms": ["N1 0.00 0.00 0.00", "C2 1.23 -0.60 0.43", "C3 2.38 0.19 0.59", "Hf4 -0.90 -0.38 -2.23", "C 3.56 -0.40 1.02", "C 3.62 -1.76 1.30", "C 2.49 -2.54 1.12", "C 1.30 -1.97 0.68", "H -0.74 -0.16 0.68", "H 0.14 1.01 -0.11", "H 2.32 1.25 0.40", "H 4.44 0.23 1.16", "H 4.56 -2.20 1.62", "H 2.52 -3.61 1.30", "H 0.43 -2.60 0.54", "O -0.88 -0.73 -4.27", "O -2.11 -1.94 -1.55", "O 1.09 0.21 -2.50", "O 0.31 -2.13 -2.16", "O 1.16 2.60 -1.14", "O -2.93 0.09 -3.04", "O -1.54 1.75 -1.66", "O 0.55 -4.65 -1.13", "O 4.15 1.79 -1.59", "Hf 2.31 1.86 -2.62", "O 4.14 -2.02 -1.76", "Hf -0.97 -3.80 -2.06", "Hf -0.31 3.57 -2.06", "Hf 2.23 -1.59 -2.59", "Hf -6.56 -0.12 -2.03", "Hf -3.96 -1.81 -2.56", "Hf -2.59 0.15 -5.15", "Hf -3.38 2.10 -2.58", "O -5.05 -1.00 -1.12"]}, "run_times": ["the ground state of a slab in VASP, in PBEsol and then r²SCAN and then HSE06, with its answer to a field (122 atoms): 2,970 s on 16 vCPUs (AMD EPYC).", "a core hole of a slab in VASP, in PBEsol and then r²SCAN and then HSE06, 4 runs (122 atoms): 1,520 to 2,604 s each on 16 vCPUs (AMD EPYC, Intel Xeon)."]}